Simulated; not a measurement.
{"formula": "MgAl2O4", "space_group": "Pnma", "property": "point defect", "of": {"defect": "F on O's site", "site": ["O", "4c", 0.0883, 0.25, 0.5706]}, "method": {"name": "r²SCAN supercell at one k-point, searched from several starting structures in PBEsol, corrected for its size, and set against HSE06's band edges", "program": "VASP 6.6.1, with our DFT code for the band edges and the permittivity, and pydefect 0.10.1 for the correction", "known_error": "Twenty donors' levels were 0.15 eV from measured ones on average, but the seven deeper than 0.1 eV were 0.4 off and the worst 1.4; formation energies were 0.5 eV off for Schottky and Frenkel pairs, nearly all in halides, and a like calculation of neutral oxygen vacancies was 0.8 eV off."}, "notes": ["The remaining notes are on the crystal's structure and ground state.", "The measured crystal that matches it was made under high pressure, and may be only metastable at normal pressure.", "A real form can lie above another if it is made at high pressure or temperature. DFT can also misrank two forms, as r²SCAN puts rutile above anatase, and hcp Co above bcc.", "The gap in r²SCAN is typically 20 to 30% too narrow, by our tests."], "caution": "Some of these results are doubtful; see the notes after them.", "values": {"host_band_gap_eV": 7.13, "stable_charges": [1, 0], "further_charges_may_be_stable": true, "transition_levels": [{"charges": "+1/0", "above_valence_band_eV": null, "below_conduction_band_eV": null}], "formation_energy_with_fermi_level_at_valence_band_top_eV": {"+1": -3.64, "0": null, "-1": 11.04}, "formation_energy_with_fermi_level_in_mid_gap_eV": -0.07, "growth_for_these_energies": {"favours_the_defect": "most", "chemical_potentials_from_elements_at_0_K_eV": {"F": -5.54, "O": -5.51}, "in_equilibrium_with": ["the phases into which the crystal would decompose, in its place", "elemental Al", "solid MgO from the Materials Project", "solid Mg₃Al₁₄O₂₄ from the Materials Project", "solid MgF₂ from the Materials Project"]}}, "structure": {"cell": {"a": 8.661, "b": 2.784, "c": 9.932}, "sites": [["Mg", "4c", 0.2451, 0.25, 0.1524], ["Al", "4c", 0.0585, 0.25, 0.3834], ["Al", "4c", 0.0868, 0.25, 0.8967], ["O", "4c", 0.0883, 0.25, 0.5706], ["O", "4c", 0.2992, 0.25, 0.8315], ["O", "4c", 0.3799, 0.25, 0.5292], ["O", "4c", 0.4638, 0.25, 0.2838]], "relaxed_in": "r²SCAN", "starting_structure": "a measured one from the Crystallography Open Database"}, "ground_state": {"method": "r²SCAN", "program": "our DFT code", "energy_above_hull_meV_per_atom": 90, "magnetic_order": "none"}, "notes_on_the_results": {"notes": ["Charges from +1 to −1 were calculated, in a supercell of 112 atoms whose images lie 10.3 Å apart. There, at one mean-value k-point, away from Γ, VASP relaxed 13 defect structures with PBEsol, and then, with r²SCAN, the best at each charge that the defect held. A relaxation stops, often at its first step in the second functional, once it is predicted to gain under 4 meV more in the first or 8 meV in the second, and that gain is counted. One that runs out of steps may have up to 50 meV left. The size correction (after Kumagai and Oba) uses a static permittivity of 12 to 20 by axis. Of three sites it is on the one that is lowest at a charge of +1, by 0.07 and 0.43 eV in PBEsol. Its other charges were started only there, and on another site its levels may differ. Of the four sites that O has, only three were calculated.", "Aligned by the mean electrostatic potential, HSE06's valence-band top lies 0.88 eV below r²SCAN's, and its conduction-band bottom 0.03 eV above r²SCAN's, whose gap is 6.23 eV with the supercell's settings. Unless it is said below, a deep level stays put while those edges move, so its depth changes by that edge's shift.", "The level (+1/0) isn't settled: at a charge of 0, the search for a trapped electron found only one that has at most a quarter of its orbital on any one atom, and whose depth this method can't give. Such a carrier can still be a small polaron that one atom shares with its neighbours. By r²SCAN or r²SCAN+rVV10, with the self-interaction taken out, most that we examined had over two thirds of their orbital on seven atoms. It isn't known whether the defect can turn negative.", "At a charge of +1, it has 3 Al at 1.98 to 2.10 Å and 2 Mg at 2.25 Å, where O had 3 Al at 1.88 to 1.94 Å and 2 Mg at 2.16 Å.", "At a charge of −1 it or the atoms near it can rearrange, but the best such structure that was found misses being stable by 0.43 eV where it comes nearest: it has 1 Al at 1.85 Å, 2 Mg at 1.93 to 2.21 Å and 1 O at 2.16 Å, where O had 3 Al at 1.88 to 1.94 Å and 2 Mg at 2.16 Å (of which 2 Al are now 2.28 to 2.72 Å away), and lies 0.8 Å off the site.", "These energies put the crystal 49 meV per atom above its competing phases of other formulas, so it is taken as level with them, which narrows the chemical potentials' range or fixes them.", "These further numbers aren't settled. At a charge of 0 the search for a trapped electron found one that is bound by 0.37 eV, but only 21% of it lies on its leading atom. The distortion that traps the electron costs 3.07 eV, so that its light would peak at 3.70 eV.", "These numbers aren't settled, and are only for information. With the Fermi level at the valence-band top, the formation energy came out at 3.47 eV or less at a charge of 0. A bound isn't a run's energy, but that of the next charge with a weakly bound carrier added.", "F₂ and O₂ are taken as no richer than at 1000 K and 1 bar, and all else is at 0 K. With the Fermi level less than 3.64 eV above the valence-band top its energy is below zero, so it would form until it had pushed the Fermi level back.", "Only the nearest neighbours are listed, so longer bonds may be left out. HSE06 often makes so wide a gap too narrow, by a few tenths of an eV or, in the widest, by over 2 eV, so levels may lie further from one edge or both than is given, and one just inside the true gap may be missed. The edges' error also passes into the formation energies of charged states, and of those with a shallow or localised carrier.", "The remaining notes are on the crystal's structure and ground state.", "The crystal lies 90 meV per atom above another structure of this formula, a measured one (COD 9005807) in space group Fd-3m."]}, "run_times": {"this_property": ["Our DFT code, r²SCAN single point (28 atoms, 40 k-points): 9 s on 4 vCPUs (AMD EPYC).", "Our DFT code, HSE06 single point (28 atoms, 24 k-points): 32 s on 16 vCPUs (AMD EPYC).", "Our DFT code, r²SCAN single point with band energies (28 atoms, 108 k-points, bands at 4 k-points): 39 s on 4 vCPUs (Intel Xeon).", "Our DFT code, r²SCAN DFPT Γ-point phonons, permittivity and Born charges with their ground state (28 atoms, 40 k-points, further k-points of its own for the field's response): 45 s on 16 vCPUs (AMD EPYC).", "pydefect, finite-size charge corrections, 19 runs: 2 to 3 s each on 4 vCPUs, summing to 41 s.", "Its runs, timed or not, include those on the perfect crystal, and any on an element, but not those behind its hull of competing phases."]}}